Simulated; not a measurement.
{"material": "amorphous Zr₅₂.₅Cu₁₇.₉Ni₁₄.₆Al₁₀Ti₅", "nominal_atomic_percent": {"Al": 10.0, "Cu": 17.9, "Ni": 14.6, "Ti": 5.0, "Zr": 52.5}, "how_its_cells_were_made": "The learned potential PET-MAD-S 1.6 cooled 6 melts of about 100 atoms (starting temperature 2000 to 2300 K) at 22 to 26 K/ps, with its pressure corrected to DFT's, to 45% of their starting temperature, and then to 300 K in a few ps. VASP, in r²SCAN at one k-point, without spin, then relaxed each glass's atoms and volume at 0 K. So fast a quench leaves more disorder than a real glass has, and the composition may really crystallise or unmix.", "cell": "Number 4 of 6. One cell's values scatter about the glass's.", "atoms_in_the_cell": {"Al": 10, "Cu": 18, "Ni": 15, "Ti": 5, "Zr": 53}, "structure": {"method": "A learned potential's quench, relaxed in r²SCAN by VASP.", "cubic_cell_side_angstrom": 12.243, "positions_angstrom": {"Al": [[11.15, 10.42, 12.09], [2.2, 1.12, 8.54], [6.26, 8.8, 5.57], [1.95, 4.69, 9.6], [1.23, 9.46, 10.73], [3.69, 11.96, 12.22], [3.89, 5.1, 4.93], [9.6, 10.08, 2.15], [12.14, 6.14, 1.84], [10.31, 11.7, 9.88]], "Cu": [[1.14, 8.38, 5.7], [7.29, 6.98, 2.25], [7.47, 2.45, 3.65], [1.18, 8.19, 8.49], [1.92, 6.8, 3.98], [4.37, 4.95, 9.31], [4.57, 10.2, 4.44], [4.34, 2.7, 1.2], [2.39, 9.42, 3.62], [1.23, 4.74, 5.43], [7.9, 6.25, 12.18], [10.36, 10.79, 4.3], [5.89, 4.64, 11.26], [6.49, 2.44, 11.93], [1.25, 3.36, 7.71], [4.97, 0.81, 8.37], [0.67, 1.05, 6.73], [8.88, 3.72, 5.06]], "Ni": [[4.22, 9.8, 1.81], [9.49, 10.14, 8.28], [5.69, 10.97, 6.9], [11.88, 1.23, 8.92], [6.21, 3.75, 5.95], [1.3, 2.4, 10.44], [9.34, 6.09, 5.7], [3.34, 9.48, 11.79], [5.75, 0.41, 10.84], [10.44, 4.98, 0.25], [0.12, 8.45, 0.47], [8.3, 1.32, 10.81], [0.98, 1.05, 3.16], [8.44, 12.09, 2.8], [4.55, 5.42, 2.43]], "Ti": [[9.27, 1.89, 8.7], [5.79, 8.99, 8.5], [9.64, 6.49, 9.99], [0.95, 12.2, 10.79], [10.98, 8.85, 9.69]], "Zr": [[4.04, 3.3, 7.22], [5.76, 10.16, 11.46], [3.94, 2.22, 10.59], [9.92, 7.66, 0.76], [3.48, 12.18, 3.03], [3.48, 7.57, 9.91], [6.69, 6.48, 9.71], [9.0, 2.19, 1.51], [3.62, 10.88, 9.38], [5.4, 7.34, 0.33], [6.36, 12.09, 4.3], [11.56, 6.16, 7.8], [4.86, 2.61, 3.94], [11.29, 0.12, 1.97], [8.87, 8.15, 4.16], [3.45, 4.93, 12.08], [11.74, 3.27, 2.86], [5.5, 6.33, 6.99], [8.49, 11.59, 0.04], [1.49, 10.7, 1.28], [1.87, 1.7, 0.9], [2.25, 4.38, 2.67], [3.45, 9.24, 6.67], [8.34, 7.86, 7.52], [11.14, 3.27, 6.41], [3.64, 0.14, 6.17], [10.6, 12.14, 7.08], [0.81, 10.74, 8.04], [0.5, 4.08, 0.01], [11.28, 3.83, 9.45], [11.49, 6.18, 4.68], [6.86, 5.63, 4.48], [8.63, 3.92, 11.12], [10.98, 8.96, 6.35], [4.52, 7.64, 3.62], [12.04, 8.78, 3.13], [2.42, 7.58, 1.2], [1.96, 2.36, 5.0], [10.04, 1.27, 4.45], [8.52, 4.66, 7.67], [10.92, 1.67, 11.55], [6.07, 0.59, 1.44], [6.73, 9.71, 2.15], [9.36, 5.04, 2.7], [2.41, 6.23, 7.14], [6.58, 4.33, 1.58], [6.54, 2.87, 9.1], [0.28, 6.65, 10.89], [8.25, 8.95, 10.65], [0.71, 11.32, 4.83], [7.4, 1.58, 6.5], [7.32, 11.69, 9.0], [8.28, 10.73, 5.98]]}}, "density": {"method": "The volume that VASP's r²SCAN gave after the learned potential's quench.", "known_error": "Against 31 measured amorphous metals it was 3% high on average, and its root-mean-square error in a change was 9%.", "g_per_cm3": 6.67}, "resistivity": {"method": "Calculated by the Kubo–Greenwood formula, in r²SCAN without spin, by our plane-wave PAW DFT code, at 500 eV on a shifted 3×3×3 mesh. The formula's delta function is broadened to a half-width of 0.1 eV at 1/e of its height. The conductivity is averaged over the axes. The structure is VASP's relaxed one, with no thermal motion, so the temperature enters only by the Fermi function. Spin–orbit coupling, localisation beyond the cell, and a real sample's impurities, voids and surfaces are left out.", "known_error": "It narrowly missed our bar on 93 measured amorphous metals with under 40% of Mn, Fe and Co. It was about 10% low on average, and the root-mean-square error of the logarithm was 26% (32% among films), against 53% for one constant. By a split made afterwards, the 71 that are based on transition metals give 21% against 28%, with 83% of clearly different pairs in the right order, where our bar is 85%. All ten that measure over 300 µΩ cm came out at 0.4 to 0.7 of that. Only one of the 93 held nitrogen, and none was a boride or phosphide of an early transition metal.", "at_300_k_microohm_cm": 179.0, "at_other_broadenings_microohm_cm": {"0.05 eV": 182.0, "0.2 eV": 175.0, "0.4 eV": 168.0}, "notes_on_the_results": {"cautions": ["Among the checked alloys that were calculated at 100 to 200 µΩ cm, one constant did as well as this method (22%), so a small difference from another such alloy may not be real."]}}, "density_of_states": {"method": "Our sums over the same levels, in r²SCAN without spin, by our plane-wave PAW DFT code, each broadened by exp(−x²/s²) with s = 0.15 eV, and counting both spins.", "known_error": "It wasn't checked against measurements. A measured Sommerfeld coefficient is larger than the bare one, by the electrons' coupling to vibrations and spins.", "at_the_fermi_level_per_ev_and_atom": 0.85}, "run_times": ["r²SCAN ground state and Kubo–Greenwood sums in our DFT code (101 atoms): 355 s on 16 vCPUs (AMD EPYC)."]}